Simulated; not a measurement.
{"formula": "CdC4N2H4Cl2", "space_group": "C2/m", "property": "lattice thermal conductivity", "of": {"temperature_K": 600}, "method": {"name": "the phonons' Boltzmann equation with three-phonon, four-phonon and isotope scattering, and wave-like tunnelling between branches, on forces from r²SCAN+rVV10", "program": "The DFT code, phono3py 4.13 and FourPhonon 1.3, with our own scripts for the force constants", "known_error": "In our tests near 300 K, some in PBEsol, crystals that were too anharmonic for this method or had imaginary modes came out at 0.3 to 4 times the measured value."}, "notes": ["Wavevectors q are in the reciprocal axes of the conventional cell.", "The remaining notes are on the crystal's structure and ground state.", "The gap in r²SCAN+rVV10 is typically 20 to 30% too narrow, by our tests."], "caution": "Some of these results are doubtful; see the notes after them.", "values": {"conductivity_W_per_m_K": null}, "structure": {"cell": {"a": 11.722, "b": 7.524, "c": 3.725, "beta": 94.37}, "sites": [["Cd", "2a", 0, 0, 0], ["C", "8j", 0.0912, 0.4078, 0.9104], ["N", "4g", 0, 0.3164, 0], ["H", "8j", 0.1647, 0.3332, 0.8348], ["Cl", "4i", 0.1578, 0, 0.537]], "relaxed_in": "r²SCAN+rVV10", "starting_structure": "a measured one from the Crystallography Open Database"}, "ground_state": {"method": "r²SCAN+rVV10", "program": "dft", "energy_above_hull_meV_per_atom": 196, "magnetic_order": "none"}, "notes_on_the_results": {"notes": ["The conductivity isn't settled, since the calculation gives its phonons a mean width of 30.1% of their frequencies, counting none as over 100%, which is too wide for the method, whose limit is 8%. That width may be the method's error, since the crystal has stiff bonds, with phonons up to 3195 cm⁻¹, and where such bonds swing, as in a molecular ion, this method can overstate four-phonon scattering. Without four-phonon scattering, whose calculated rates are unsure once they are so high, the mean width would be 3.1%. The fitted force constants give no imaginary phonon.", "Much of the heat would pass by tunnelling between modes, which this method overestimates in a crystal of weakly bound layers, chains or molecules. The solution itself came to 1.61 W/(m K), as a mean over directions. That and the figures below may be far off, and count as no values. In our tests, crystals that were too anharmonic mostly came out at 0.4 to 0.9 times their measured conductivities, but CuI at 4 times. The force constants were fitted to the forces in 108 randomly displaced supercells, with Born charges found by perturbation theory with r²SCAN.", "By direction, the solution came to 2.17 W/(m K) along a, 1.90 along b and 0.88 along c, and its principal values are 0.47, 1.90 and 2.46. The lowest lies 22° from the normal to a and b. The lowest isn't settled, since much of it is tunnelling between modes, which this method overestimates across weakly bound layers or chains.", "The heat capacity is 2.28 MJ/(m³ K). In displacements as large as classical thermal motion's, the cubic forces are 18% of the harmonic ones. The strongest bonds set that figure, which says little of a loosely held atom. Over all the modes, most of which carry little heat, the phonons' widths are on average 30.1% of their frequencies, and would be 3.1% without four-phonon scattering. Four-phonon collisions make 48% of the scattering of those that carry the heat.", "Half of the heat is carried by phonons below 43 cm⁻¹, and nine tenths below 153, in a spectrum that reaches 3195 and whose widest gap runs from 1630 to 3182. Half is carried by free paths of over 4.1 nm, in modes that hold 1.0% of the heat capacity. Half is carried by phonons that are faster than 2.5 km/s, and half by those that live longer than 1.4 ps. These medians follow whichever modes still carry the heat, so more scattering can raise them.", "By frequency, in steps of 20 cm⁻¹ from zero, the shares of the heat are 16, 28, 27, 11, 1, 2, 2, 4, 3 and 2%, with 3% above 200. By branch, counted from the lowest at each wavevector, the first 6 carry 27, 34, 22, 1, 0 and 1%, and the other 33 together 15%.", "These are the 8 modes with the largest shares of the heat on this mesh of 546 wavevectors, each with its number of equivalent wavevectors, its frequency, speed and lifetime, and their joint share: branch 3 at q = (0, 0, 1/13), ×2, 27 cm⁻¹, 3.8 km/s, 9.4 ps, 4.0%; branch 1 at q = (0, 0, 1/13), ×2, 6 cm⁻¹, 1.8 km/s, 39 ps, 3.6%; branch 2 at q = (0, 1/7, 0), ×2, 11 cm⁻¹, 1.9 km/s, 31 ps, 2.9%; branch 3 at q = (0, 1/7, 1/13), ×4, 39 cm⁻¹, 5.4 km/s, 1.7 ps, 2.6%; branch 1 at q = (1/3, 0, 0), ×2, 14 cm⁻¹, 1.6 km/s, 21 ps, 2.4%; branch 2 at q = (0, 1/7, 1/13), ×4, 27 cm⁻¹, 3.3 km/s, 3.7 ps, 2.1%; branch 3 at q = (1/3, 1/7, 0), ×4, 41 cm⁻¹, 4.8 km/s, 1.1 ps, 1.8%; branch 3 at q = (1/3, 0, 0), ×2, 34 cm⁻¹, 3.4 km/s, 3.0 ps, 1.6%. The modes nearest Γ also stand for the longer waves that the mesh misses, so their shares, and those of the lowest frequencies, depend on the mesh. The four-phonon rates are sampled at random, so the lifetime and share of a mode that is scattered mostly that way can be far off.", "It would be 53% higher without four-phonon scattering, the same with one isotope of each element, and the same by relaxation times. Tunnelling between modes gives 70% of it, or 1.1 W/(m K), which is left out of the shares of the heat above. Our own correction for the longest sound waves, which phono3py's mesh samples poorly, gives 4% of the conductivity. In grains of 100 nm, whose walls scatter every phonon, it is 1.57 W/(m K), or 98% as much. That includes 1.1 W/(m K) of tunnelling, which was calculated again with the walls' scattering added to the modes' widths. Of the heat in those grains, tunnelling aside, half is carried below 44 cm⁻¹ and nine tenths below 158, and the lowest three branches carry 81%. Tunnelling isn't calculated again for the mean values without four-phonon scattering and with one isotope of each element, but is held at 1.1 W/(m K).", "By the fitted force constants, the lowest optical mode at Γ is 82 cm⁻¹, moving the atoms mostly along c, with 42% of its kinetic energy on C, 33% on Cd and 20% on N; and the lowest mode of the waves that double the cell, at q = (1/2, 1/2, 0), is 24 cm⁻¹, with 59% of its kinetic energy on Cd and 31% on Cl. Under 40 cm⁻¹ the fit can be off by tens of cm⁻¹, and can hide a weak instability. A mode can be low because its atoms are heavy, so these shares needn't show which atom is held most loosely.", "At 600 K its phonons are strongly damped. Heat then also shifts their frequencies, which is left out, and can change the value by a third or more. The widths and the four-phonon share may be too high, and the conductivity too low, since the crystal has stiff bonds, with phonons up to 3195 cm⁻¹, and where such bonds swing, as in a molecular ion, this method can overstate four-phonon scattering. Hydrogen's zero-point motion is large, and its effect on the force constants is left out. In our test, r²SCAN gave LiH 1.5 times its measured conductivity, and NaH 3 times a pressed pellet's.", "A separate calculation of its harmonic spectrum, by frozen waves, found no imaginary mode at its own wavevectors."]}, "run_times": {"this_property": ["Drawing of randomly displaced supercells: 2 s on 4 vCPUs (AMD EPYC).", "r²SCAN+rVV10 single point, 80 runs: from 4 s (65 atoms, 4 k-points) to 12 s (65 atoms, 2×2×2 k-mesh) on 16 vCPUs, summing to 10 min.", "r²SCAN+rVV10 single point, 32 runs: from 7 s (39 atoms, 2×2×2 k-mesh) to 15 s (39 atoms, 8 k-points) on 4 vCPUs (AMD EPYC), summing to 7.2 min.", "r²SCAN DFPT permittivity and Born charges with their ground state (13 atoms, 54 k-points, further k-points of its own for the field's response): 9 s on 16 vCPUs (AMD EPYC).", "phono3py and FourPhonon, phonon Boltzmann transport with three-phonon scattering and randomly sampled four-phonon processes, after a fit of force constants to given forces (13 atoms, 546 three-phonon q-points): 4.5 min on 16 vCPUs (AMD EPYC).", "Together these used 4.5 vCPU-hours."]}}